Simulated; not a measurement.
{"material": "amorphous SiO₂/largely crystalline HfO₂ with an oxide layer of 75% Rb and 25% Y", "family": "dipole layers between amorphous silica and largely crystalline hafnia", "design": {"dopant": "Rb", "codopant": "Y", "share": 25}, "added_cations_1e14_per_cm2": {"Rb": 5.44, "Y": 1.81}, "method": "Learned potentials made this structure. NEP89 quenched the two films, and PET-MAD relaxed them, and then, with every mass set to 25 u, melted the middle of the stack at 5000 K, held it at 3200 K for 4.5 ps, cooled it to 1400 K in 9 ps and then to 100 K, and relaxed it. r²SCAN at 500 eV (PAW, Γ point, dipole correction) then relaxed it for up to 12 steps, towards 0.12 eV/Å. Atoms tagged 0 stayed where the potentials put them, and those tagged 2 moved as one body. The undoped stacks' and crystalline oxides' values were calculated beforehand in the DFT code, with the same PAW files. A threshold shift is the vacuum step of a blank, which is the same stack with a layer of HfO₂, less this stack's.", "check_against_measurements": "This method missed its check: for six elements, differences between mean shifts were 0.32 V off, where 0.25 was allowed and predicting no change gives 0.44. That supports a large change's direction, and not its size. The other quantities are unchecked. No measured shift was compared for Rb. Measured with Y alone, in other stacks: −0.14 V for 0.1 nm of its oxide, and −0.22 V for 0.7 nm (Zheng et al., IEEE Transactions on Electron Devices, 2022).", "limits": "There is no silicon channel, gate metal or fixed charge, and the layer was put at the interface by hand. The potentials have no explicit long-range electrostatics. PET-MAD's energies favour large dipoles more than r²SCAN's do, so it probably exaggerates differences between layers. The slab's free faces can set its gap. The melt's height is fixed by an assumed volume for each oxide, which the added thickness mostly repeats.", "note": "This is one small glass. Its step scatters from glass to glass by 0.6 to 1.2 V, depending on the layer, so only the mean of many is a prediction. A state's shares are as the DFT code divides it among the atoms, and another division would give other shares.", "zero_of_the_shifts": "The blank only adds HfO₂ to HfO₂, which should shift nothing, yet its vacuum step lies 0.26 ± 0.05 V from that of the stack with no layer, for an unknown cause. So the zero of these shifts is unsure by about that much, and those from the blank were mostly more negative than the measured ones.", "threshold_shift_of_all_cells_V": {"mean": -1.668, "standard_error": 0.107, "cells": 122, "mean_from_the_stack_with_no_layer": -1.406}, "r2SCAN": {"vacuum_step_hafnia_less_silica_eV": -1.648, "slab_gap_eV": 3.02, "highest_filled_state_shares": {"O": 0.95, "Si": 0.03, "Hf": 0.0, "Y": 0.01, "Rb": 0.01}, "lowest_empty_state_shares": {"O": 0.4, "Si": 0.0, "Hf": 0.6, "Y": 0.0, "Rb": 0.0}, "threshold_shift_V": 0.259, "largest_force_left_eV_per_angstrom": 0.157, "dopants": {"Rb": {"effective_coordination_number": 6.16, "oxygen_bond_angstrom": 2.977, "share_of_its_oxygens_on_Si": 0.62, "share_of_its_oxygens_on_Hf": 0.41}, "Y": {"effective_coordination_number": 5.12, "oxygen_bond_angstrom": 2.234, "share_of_its_oxygens_on_Si": 0.4, "share_of_its_oxygens_on_Hf": 0.6}}, "Si_O_Si_bridges": 46, "oxygens_on_one_Si": 5, "O_O_bonds": 0}, "structure_from_the_learned_potentials": {"cell_angstrom": [10.5, 10.5, 29.0], "elements": "O O O Si O O Si Si O O O O O O Si O O Si Si O O O Si O O Si Si Si Si O O O Si Si O O O O O O O O O Si O Si O O O O O O Si Si Si O Si O Si O Si O O Si O Si Si O O O O O O O Hf O O O Hf O O O Hf O O O O Hf Hf Hf O Hf Hf Hf O Hf Hf O Hf O Hf Hf O O O Hf Hf O O O O O Hf O O O Hf O O O Hf Hf O Hf O Hf Hf O O O O O O O O O Hf O O O O O O O O O O O Y O Rb Rb Rb Rb Rb O Rb Y", "tags": "00101011101100111000011000001111010101111000110011001100011111110000110021212221121112122211212111211121221221111212221222212111111222112222121211111111111111", "positions_angstrom": [[1.993, 1.491, 8.681], [4.124, 2.274, 7.284], [2.488, 9.162, 12.842], [9.264, 4.665, 5.76], [8.78, 8.858, 9.795], [5.684, 2.677, 5.253], [4.713, 10.077, 9.338], [3.57, 4.11, 11.001], [8.093, 0.762, 10.168], [8.797, 4.752, 7.314], [8.907, 8.86, 14.537], [1.1, 5.874, 9.666], [2.145, 7.383, 7.744], [10.11, 0.345, 8.436], [6.423, 5.221, 10.462], [10.169, 9.303, 12.031], [3.448, 3.619, 9.472], [0.971, 0.713, 7.674], [4.201, 2.12, 5.678], [4.209, 0.537, 5.316], [8.827, 8.846, 5.77], [3.814, 2.68, 11.818], [8.69, 10.259, 9.03], [0.707, 1.694, 6.391], [6.186, 9.282, 5.749], [2.077, 8.446, 6.512], [9.853, 7.606, 6.079], [4.667, 9.713, 6.137], [4.862, 1.514, 11.403], [3.446, 9.504, 10.221], [7.633, 4.632, 11.385], [6.628, 4.623, 8.968], [0.854, 7.152, 8.709], [8.991, 3.791, 11.047], [7.365, 2.613, 7.384], [4.997, 4.882, 11.111], [4.688, 10.034, 7.726], [4.497, 0.206, 12.287], [9.801, 6.775, 11.098], [0.788, 8.422, 9.752], [4.782, 8.084, 11.972], [10.065, 7.369, 7.706], [2.804, 2.816, 5.105], [7.881, 3.848, 8.301], [4.814, 1.139, 9.819], [7.831, 1.298, 11.66], [1.689, 9.894, 7.116], [1.978, 3.761, 7.382], [10.374, 4.37, 11.542], [0.977, 6.454, 12.853], [3.549, 8.567, 5.836], [7.71, 10.076, 7.773], [3.696, 9.301, 11.858], [0.785, 5.754, 11.36], [2.926, 2.761, 8.251], [8.186, 3.61, 5.087], [1.425, 3.113, 5.997], [5.998, 9.299, 9.99], [7.712, 9.404, 13.565], [7.312, 8.464, 12.295], [6.19, 8.176, 11.155], [8.936, 2.435, 11.944], [6.363, 1.986, 11.754], [9.993, 8.343, 10.768], [9.304, 6.249, 5.343], [7.235, 2.443, 5.761], [7.643, 9.903, 6.162], [7.726, 0.898, 5.471], [8.889, 3.386, 9.484], [2.328, 4.874, 11.58], [0.268, 4.088, 5.426], [0.856, 7.983, 5.528], [8.336, 4.773, 23.861], [1.815, 7.942, 19.4], [1.792, 3.02, 23.485], [0.642, 2.709, 17.533], [8.334, 1.273, 23.856], [0.32, 10.021, 22.099], [9.707, 8.27, 22.386], [8.645, 3.3, 18.329], [0.999, 10.236, 18.364], [0.318, 3.022, 22.098], [7.496, 8.731, 16.338], [3.605, 10.34, 18.25], [9.41, 4.747, 20.319], [3.043, 10.028, 21.902], [4.247, 8.539, 20.213], [1.793, 10.021, 23.487], [1.793, 6.519, 23.48], [7.043, 6.52, 23.488], [9.65, 8.276, 20.246], [3.565, 2.824, 19.804], [4.459, 8.273, 22.383], [2.456, 9.87, 19.781], [3.087, 8.273, 23.853], [8.68, 9.956, 19.62], [8.347, 6.611, 19.778], [7.056, 0.724, 19.519], [7.039, 3.02, 23.485], [2.154, 1.041, 15.581], [7.604, 2.671, 19.843], [0.207, 3.155, 19.361], [0.644, 1.272, 23.913], [7.165, 8.544, 19.659], [3.087, 4.77, 23.851], [9.706, 1.271, 22.386], [2.112, 1.328, 17.422], [5.896, 8.274, 23.913], [5.569, 3.02, 22.095], [8.9, 9.507, 17.63], [9.485, 1.439, 20.198], [1.689, 4.554, 19.601], [5.501, 9.835, 19.235], [3.045, 6.522, 21.897], [5.951, 9.423, 17.361], [5.571, 6.522, 22.099], [4.454, 1.27, 22.385], [0.646, 4.774, 23.911], [9.396, 6.436, 18.096], [8.294, 10.021, 21.902], [7.042, 10.021, 23.485], [9.705, 4.771, 22.386], [8.337, 8.271, 23.859], [5.262, 4.68, 18.117], [0.646, 8.268, 23.912], [2.806, 6.202, 19.707], [8.184, 5.047, 16.958], [7.402, 6.833, 16.21], [3.797, 6.075, 17.999], [4.381, 1.039, 20.325], [4.257, 4.787, 20.273], [8.293, 6.521, 21.903], [0.321, 6.52, 22.091], [5.894, 4.771, 23.91], [5.77, 3.068, 19.264], [3.557, 2.915, 17.812], [4.458, 4.771, 22.381], [5.893, 1.27, 23.912], [3.04, 3.016, 21.898], [3.085, 1.272, 23.861], [6.86, 5.612, 18.918], [8.291, 3.024, 21.901], [6.324, 4.247, 16.559], [5.573, 10.022, 22.092], [7.989, 0.38, 12.968], [1.819, 1.748, 19.763], [6.53, 9.517, 14.68], [1.122, 7.832, 15.838], [0.325, 8.192, 17.708], [9.272, 4.464, 15.564], [9.488, 1.733, 15.526], [1.148, 1.154, 11.56], [8.426, 6.036, 13.571], [4.994, 1.486, 15.26], [1.469, 4.762, 15.305], [6.572, 6.811, 10.424], [3.886, 8.261, 15.822], [0.702, 8.338, 13.766]]}, "structure_after_r2SCAN": {"cell_angstrom": [10.5, 10.5, 29.0], "elements": "O O O Si O O Si Si O O O O O O Si O O Si Si O O O Si O O Si Si Si Si O O O Si Si O O O O O O O O O Si O Si O O O O O O Si Si Si O Si O Si O Si O O Si O Si Si O O O O O O O Hf O O O Hf O O O Hf O O O O Hf Hf Hf O Hf Hf Hf O Hf Hf O Hf O Hf Hf O O O Hf Hf O O O O O Hf O O O Hf O O O Hf Hf O Hf O Hf Hf O O O O O O O O O Hf O O O O O O O O O O O Y O Rb Rb Rb Rb Rb O Rb Y", "tags": "00101011101100111000011000001111010101111000110011001100011111110000110021212221121112122211212111211121221221111212221222212111111222112222121211111111111111", "positions_angstrom": [[1.993, 1.491, 8.681], [4.124, 2.274, 7.284], [2.534, 9.189, 12.828], [9.264, 4.665, 5.76], [8.794, 8.877, 9.794], [5.684, 2.677, 5.253], [4.708, 10.089, 9.324], [3.542, 4.08, 11.017], [8.069, 0.789, 10.121], [8.797, 4.752, 7.314], [8.748, 8.731, 14.445], [1.124, 5.859, 9.643], [2.145, 7.383, 7.744], [10.11, 0.345, 8.436], [6.386, 5.172, 10.443], [10.143, 9.261, 12.048], [3.434, 3.612, 9.482], [0.971, 0.713, 7.674], [4.201, 2.12, 5.678], [4.209, 0.537, 5.316], [8.827, 8.846, 5.77], [3.77, 2.635, 11.819], [8.688, 10.264, 9.021], [0.707, 1.694, 6.391], [6.186, 9.282, 5.749], [2.077, 8.446, 6.512], [9.853, 7.606, 6.079], [4.667, 9.713, 6.137], [4.861, 1.517, 11.378], [3.436, 9.526, 10.201], [7.617, 4.644, 11.377], [6.589, 4.544, 8.965], [0.854, 7.152, 8.709], [8.979, 3.794, 11.063], [7.365, 2.613, 7.384], [4.978, 4.835, 11.135], [4.688, 10.034, 7.726], [4.563, 0.18, 12.242], [9.76, 6.741, 10.986], [0.794, 8.412, 9.762], [4.776, 8.043, 11.891], [10.065, 7.369, 7.706], [2.804, 2.816, 5.105], [7.881, 3.848, 8.301], [4.813, 1.151, 9.795], [7.79, 1.299, 11.614], [1.689, 9.894, 7.116], [1.978, 3.761, 7.382], [10.351, 4.398, 11.585], [1.016, 6.63, 12.698], [3.549, 8.567, 5.836], [7.71, 10.076, 7.773], [3.722, 9.288, 11.824], [0.778, 5.787, 11.316], [2.926, 2.761, 8.251], [8.186, 3.61, 5.087], [1.425, 3.113, 5.997], [5.994, 9.289, 9.935], [7.613, 9.274, 13.409], [7.341, 8.322, 12.128], [6.163, 8.111, 11.037], [8.918, 2.41, 11.938], [6.349, 2.039, 11.706], [9.988, 8.321, 10.766], [9.304, 6.249, 5.343], [7.235, 2.443, 5.761], [7.643, 9.903, 6.162], [7.726, 0.898, 5.471], [8.902, 3.413, 9.491], [2.295, 4.828, 11.61], [0.268, 4.088, 5.426], [0.856, 7.983, 5.528], [7.975, 4.011, 23.516], [1.456, 7.146, 19.103], [1.431, 2.258, 23.14], [0.29, 1.905, 17.19], [7.973, 0.512, 23.512], [-0.04, 9.259, 21.755], [9.346, 7.508, 22.041], [8.28, 2.597, 17.921], [0.569, 9.459, 18.2], [-0.042, 2.26, 21.753], [7.196, 8.264, 16.022], [3.183, 9.536, 17.922], [9.0, 3.94, 19.971], [2.683, 9.266, 21.557], [3.904, 7.782, 19.881], [1.432, 9.259, 23.142], [1.432, 5.758, 23.136], [6.683, 5.759, 23.144], [9.28, 7.534, 19.921], [3.198, 2.047, 19.403], [4.098, 7.511, 22.038], [2.108, 9.06, 19.491], [2.726, 7.511, 23.508], [8.351, 9.262, 19.319], [7.95, 5.928, 19.455], [6.718, 0.01, 19.194], [6.679, 2.258, 23.141], [1.346, -0.175, 15.323], [7.282, 1.987, 19.462], [-0.152, 2.408, 18.996], [0.283, 0.51, 23.568], [6.801, 7.823, 19.332], [2.726, 4.008, 23.506], [9.346, 0.509, 22.041], [1.637, 0.43, 17.111], [5.535, 7.513, 23.569], [5.208, 2.258, 21.75], [8.578, 8.832, 17.367], [9.134, 0.721, 19.85], [1.332, 3.794, 19.237], [5.158, 9.128, 18.922], [2.684, 5.761, 21.552], [5.602, 8.838, 17.031], [5.21, 5.761, 21.754], [4.093, 0.508, 22.041], [0.285, 4.012, 23.566], [9.021, 5.721, 17.806], [7.934, 9.259, 21.557], [6.681, 9.259, 23.14], [9.344, 4.01, 22.041], [7.976, 7.509, 23.514], [4.937, 3.984, 17.785], [0.285, 7.506, 23.567], [2.452, 5.422, 19.36], [7.808, 4.508, 16.553], [7.141, 6.355, 15.84], [3.418, 5.314, 17.641], [4.028, 0.275, 19.968], [3.902, 4.014, 19.913], [7.932, 5.759, 21.558], [-0.04, 5.758, 21.747], [5.534, 4.009, 23.565], [5.438, 2.336, 18.858], [3.156, 1.993, 17.426], [4.097, 4.009, 22.036], [5.532, 0.508, 23.567], [2.679, 2.255, 21.553], [2.725, 0.511, 23.516], [6.475, 4.959, 18.555], [7.93, 2.263, 21.556], [5.954, 3.658, 16.179], [5.212, 9.26, 21.748], [7.848, 0.28, 12.857], [1.452, 1.002, 19.41], [6.34, 9.248, 14.426], [0.803, 7.174, 15.606], [-0.044, 7.44, 17.438], [8.974, 4.007, 15.209], [9.107, 1.312, 15.221], [1.115, 1.043, 11.383], [8.669, 6.043, 13.458], [4.747, 0.951, 15.135], [1.178, 4.539, 14.628], [6.476, 6.756, 10.268], [3.689, 7.365, 15.48], [0.725, 8.527, 13.865]]}, "run_times": ["melt and quench of 2 cells with the learned potential PET-MAD, 64 runs (158 atoms): 3,027 to 5,849 s each on 4 vCPUs (AMD EPYC).", "r²SCAN relaxation, 123 runs (158 atoms): 144 to 1,060 s each on 16 vCPUs (AMD EPYC, Intel Xeon).", "HSE06 single point, 4 runs (158 atoms): 428 to 952 s each on 16 vCPUs (AMD EPYC, Intel Xeon)."]}